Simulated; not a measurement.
{"formula": "MnPaNpO6", "space_group": "C2/c", "property": "effective masses", "method": {"name": "r²SCAN+U without spin–orbit coupling or phonons, as the bare bands' conductivity masses, averaged over each edge's carriers at 300 K", "program": "The DFT code and BoltzTraP2 26.3.1"}, "notes": ["A carrier's mass is the harmonic mean over directions.", "The distance to the next band is the least at one k-point, among the states within 0.1 eV of the edge.", "A density-of-states mass is that of one band with both spins which would hold as many carriers.", "The moments are held in their order, which a real crystal may have lost at 300 K. Another order, even of nearly the same energy, can halve or double a heavy mass.", "These masses can depend strongly on the U, and with the same U two codes differed by a quarter in one of our tests. Real carriers in such a crystal may hop as small polarons, which are left out.", "In reality an actinide's 5f bands are much changed by spin–orbit coupling and by correlation, which are left out, so the figures for any edge that is made of them are only a rough guide.", "Coordinates of k are in the reciprocal axes of the conventional cell.", "The remaining notes are on the crystal's structure and ground state.", "Few compounds of Pa have been made, so a missing competing phase is likelier than usual.", "A partly filled 5f shell has several states in r²SCAN, and a calculation can end in one that is up to 0.1 eV per atom above the lowest, with another gap and another ranking of the magnetic orders. An order of the 5f electrons can distort a crystal far more here than it really does: in our tests it strained a cubic one by 3.5%.", "The ground state's moments on neptunium are the spins alone, without the orbital moments that spin–orbit coupling brings. The real moments on neptunium, and their order, may be quite different, or they may vanish.", "r²SCAN puts the filled 5f levels of neptunium too high and the empty ones too low, so the real gap may be much wider than r²SCAN's, as it was by 1.5 to 2 eV in our tests of three dioxides.", "r²SCAN+U can choose the wrong magnetic order, or give one to a crystal that really has none."], "caution": "Some of these results are doubtful; see the notes after them.", "structure": {"cell": {"a": 6.168, "b": 9.655, "c": 8.864, "beta": 94.89}, "sites": [["Mn", "4a", 0, 0, 0], ["Pa", "4e", 0, 0.3225, 0.25], ["Np", "4e", 0, 0.6702, 0.25], ["O", "8f", 0.1242, 0.4964, 0.6376], ["O", "8f", 0.156, 0.1657, 0.1293], ["O", "8f", 0.159, 0.1732, 0.6351]], "relaxed_in": "r²SCAN+U (U = 1.7 eV on Mn)", "starting_structure": "a calculated one from the Alexandria database"}, "values": {"electron_mass_mₑ": 12, "electron_masses_by_direction_mₑ": {"at 11° from [101]": 8.0, "at 10° from [10−1]": 12, "along b": 22}, "electron_density_of_states_mass_mₑ": 7.0, "effective_density_of_conduction_states_at_300_K_per_cm3": 4.7e+20, "conduction_bottom_at": "near k = (0, 0.33, 0)", "distance_to_the_next_conduction_band_of_its_spin_eV": 0.0, "distance_to_the_conduction_bottom_of_the_other_spin_eV": 0.62, "hole_mass_mₑ": 19, "hole_masses_by_direction_mₑ": {"at 19° from c": 16, "along b": 19, "at 19° from the normal to the bc plane": 22}, "hole_density_of_states_mass_mₑ": 8.8, "effective_density_of_valence_states_at_300_K_per_cm3": 6.6e+20, "valence_top_at": "near k = (0, 0.33, 0)", "distance_to_the_next_valence_band_of_its_spin_eV": 0.0, "distance_to_the_valence_top_of_the_other_spin_eV": 1.7}, "ground_state": {"method": "r²SCAN+U", "program": "dft", "energy_above_hull_meV_per_atom": 237, "magnetic_order": "ferromagnetic", "kind_of_order_is_decided_in_this_method": false}, "notes_on_the_results": {"notes": ["The gap of these bands, 1.04 eV, is well under HSE06's, 2.88, so their edges may be other states than the real ones, or have other shapes.", "The remaining notes are on the crystal's structure and ground state.", "The crystal's relaxation began in space group P-31c with 18 atoms in the primitive cell, and didn't keep that symmetry."], "on_the_method": {"known_error": "We have no test on magnets or on bands as narrow as its electrons' and holes', whose masses depend strongly on the functional and the U, and whose real carriers often hop as small polarons."}}, "run_times": {"this_property": ["r²SCAN+U single point with band energies, 6 runs (18 atoms, 144 k-points, spin-polarised): from 59 s (bands at 30 k-points) to 3.0 min (bands at 320 k-points) on 16 vCPUs (Intel Xeon), summing to 11 min.", "BoltzTraP2, band interpolation and Boltzmann transport (18 atoms, 11 bands, 282 irreducible k-points): 6 s on 4 vCPUs (Intel Xeon).", "Together these used 3.0 vCPU-hours."]}}